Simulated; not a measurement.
{"formula": "CsNdMgTe3", "space_group": "Cmcm", "property": "refractive index and optical absorption", "method": {"name": "r²SCAN+rVV10 by independent particles, moved to HSE06's gap, without excitons, local fields, phonons or spin–orbit coupling", "program": "our DFT code", "known_error": "We have no test with 4f electrons held in the core, and in our tests on 54 other crystals with direct gaps over 1.2 eV, it missed the refractive index measured below the gap by 3% on average."}, "notes": ["If p, d or f levels of Te form a band edge, spin–orbit coupling mixes them, which can shrink the spread between polarisations. The 4f electrons of Nd are held in the core, so every transition from or to them is missing, and the real crystal can absorb light below these onsets.", "The onsets share the error of HSE06's gap. In our tests on six semiconductors with 4f electrons in the core, HSE06's gap was narrower than the measured one, mostly an edge of absorption, by 0.35 eV on average and by up to 0.6.", "Coordinates of k are in the reciprocal axes of the conventional cell.", "The remaining notes are on the crystal's structure and ground state.", "Nd is calculated as trivalent, with its 4f electrons held in the core, so their moment and levels are left out. Its PAW file is pslibrary's, regenerated with an added f projector that was set by agreement with VASP.", "The gap in r²SCAN+rVV10 is typically 20 to 30% too narrow, by our tests.", "With spin–orbit coupling a gap in r²SCAN+rVV10 is usually too narrow, so it needn't be nearer the real one than the gap without.", "The ground state's values with spin–orbit coupling are our DFT code's without it, plus the changes that VASP finds in r²SCAN, since our DFT code can't add it with our PAW files that hold 4f electrons in the core."], "caution": "Some of these results are doubtful; see the notes after them.", "structure": {"cell": {"a": 4.596, "b": 16.655, "c": 12.103}, "sites": [["Cs", "4c", 0, 0.2566, 0.25], ["Nd", "4a", 0, 0, 0], ["Mg", "4c", 0, 0.5398, 0.25], ["Te", "4c", 0, 0.9397, 0.25], ["Te", "8f", 0, 0.3734, 0.5555]], "relaxed_in": "r²SCAN+rVV10", "starting_structure": "a calculated one from the Alexandria database"}, "values": {"refractive_index_at_long_wavelengths": 2.42, "electronic_permittivity": 5.87, "refractive_index_at_589_nm": 2.7, "refractive_index_at_589_nm_by_polarisation": {"along a": 2.83, "along b": 2.54, "along c": 2.71}, "birefringence_at_long_wavelengths": 0.139, "birefringence_at_589_nm": 0.3, "abbe_number": null, "onset_of_direct_absorption_at_1_per_μm_eV": 2.41, "onset_above_band_gap_eV": 0.14, "onset_of_direct_absorption_at_10_per_μm_eV": 2.82, "direct_absorption_at_589_nm_per_μm": 0, "efficiency_of_an_ideal_solar_cell_0.5_μm_thick_by_direct_absorption_percent": 13.1}, "ground_state": {"method": "r²SCAN+rVV10", "program": "our DFT code", "energy_above_hull_meV_per_atom": 0, "magnetic_order_without_4f_moments": "none"}, "notes_on_the_results": {"notes": ["Every transition is moved up by 0.39 eV, which makes the least direct gap 2.41 eV, as in HSE06. The band gap in HSE06 is 2.27 eV, and without phonons nothing is absorbed between the two.", "The transition across r²SCAN+rVV10's least direct gap, at the zone-boundary point k = (0, 1, 0), is allowed: its Kane energy 2|p|²/m is 1.45 eV, as a mean over polarisations (4.3 along a, 0.00 along b and 0.00 along c).", "Some polarisation reaches 1 per μm at 2.41 eV, and at 2.67 eV all of them do, a spread of 0.25 eV. By axis, it is first reached at 2.41 eV along a, 2.67 eV along b and 2.60 eV along c.", "Up to 9 eV, the mean ε₂, smoothed by 0.1 eV, has peaks of 7.5 at 3.7 eV, 9.3 at 5.3 eV and 9.0 at 6.1 eV.", "The mean index rises by 0.3160 from 656 to 486 nm, for an Abbe number of 5.4, which doesn't count, since the crystal absorbs at or near those wavelengths.", "Sunlight (AM1.5G) offers 9.4 mA/cm² above the band gap of 2.27 eV, of which a film 500 nm thick on a mirror, with no reflection at its front, absorbs 7.2 by direct transitions. With only the radiative loss of a perfect absorber with that gap, a film's efficiency would be 13.1%.", "Spin–orbit coupling, which is left out, narrows the least direct gap by an estimated 0.24 eV, and may move the onsets by as much.", "The remaining notes are on the crystal's structure and ground state.", "The ground state's band edges weren't searched for again with spin–orbit coupling, so its gap with that may be too wide."]}, "run_times": {"this_property": ["Our DFT code, HSE06 single point with band energies (12 atoms, 24 k-points, bands at 3 k-points): 3.4 min on 16 vCPUs (Intel Xeon).", "Our DFT code, r²SCAN+rVV10 single point with independent-particle optics (12 atoms, 48 k-points, 24-point k-mesh for the optics, 166 bands, k·p interpolation between the k-points): 3.4 min on 4 vCPUs (Intel Xeon).", "Our DFT code, r²SCAN+rVV10 single point with independent-particle optics (12 atoms, 48 k-points, 1 k-point for the optics, 36 empty bands): 62 s on 4 vCPUs (Intel Xeon).", "Together these used 71 vCPU-minutes."]}}